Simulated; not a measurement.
{"formula": "MgP4", "space_group": "P2_1/c", "property": "Raman spectrum", "method": {"name": "harmonic modes at Γ, from force constants, Born charges and Raman tensors by perturbation theory in r²SCAN, with Placzek's formula for a powder's areas at 532 nm and 300 K, off resonance", "program": "The DFT code, with our own scripts for the modes, their symmetries and their areas", "known_error": "In our tests on 40 insulators, half of 110 measured Raman lines were met within 1.4%, and nine in ten within 7%; the line of largest area was the one that is measured strongest in 8 of 10 crystals (whose spectra we took from memory), and no efficiency was set against a measured one."}, "notes": ["Strongest means of largest area. Widths aren't calculated, and a narrow line may stand taller.", "Only a few kinds of bond are examined in naming a mode's motion, so it may also stretch others."], "caution": "Some of these results are doubtful; see the notes after them.", "values": {"lines_allowed_by_symmetry": 12, "strongest_line_cm-1": 396, "strongest_line_percent_of_area": 48, "strongest_line_efficiency_1e-9_per_cm_per_sr": 3400, "total_efficiency_1e-9_per_cm_per_sr": 7000, "lines": [{"frequency_cm-1": 163, "symmetry": "Ag", "area_percent_of_strongest": 11, "kinetic_energy_and_motion": "P 100%"}, {"frequency_cm-1": 164, "symmetry": "Bg", "area_percent_of_strongest": 6, "kinetic_energy_and_motion": "P 100%"}, {"frequency_cm-1": 220, "symmetry": "Ag", "area_percent_of_strongest": 24, "kinetic_energy_and_motion": "P 100%"}, {"frequency_cm-1": 250, "symmetry": "Bg", "area_percent_of_strongest": 8, "kinetic_energy_and_motion": "P 100%"}, {"frequency_cm-1": 281, "symmetry": "Ag", "area_percent_of_strongest": 8, "kinetic_energy_and_motion": "P 100%"}, {"frequency_cm-1": 286, "symmetry": "Bg", "area_percent_of_strongest": 6, "kinetic_energy_and_motion": "P 100%"}, {"frequency_cm-1": 396, "symmetry": "Ag", "area_percent_of_strongest": 100, "kinetic_energy_and_motion": "P 100%; stretches P–P"}, {"frequency_cm-1": 420, "symmetry": "Ag", "area_percent_of_strongest": 8, "kinetic_energy_and_motion": "P 100%; stretches P–P"}, {"frequency_cm-1": 427, "symmetry": "Bg", "area_percent_of_strongest": "<1", "kinetic_energy_and_motion": "P 100%; stretches P–P"}, {"frequency_cm-1": 448, "symmetry": "Bg", "area_percent_of_strongest": 10, "kinetic_energy_and_motion": "P 100%; stretches P–P"}, {"frequency_cm-1": 475, "symmetry": "Ag", "area_percent_of_strongest": 26, "kinetic_energy_and_motion": "P 100%; stretches P–P"}, {"frequency_cm-1": 491, "symmetry": "Bg", "area_percent_of_strongest": 3, "kinetic_energy_and_motion": "P 100%; stretches P–P"}], "optical_modes_by_where_symmetry_allows_them": {"Raman": "6Ag + 6Bg", "infrared": "8Au + 7Bu"}, "mean_electronic_permittivity": 9.12}, "structure": {"cell": {"a": 5.176, "b": 5.104, "c": 7.56, "beta": 98.76}, "sites": [["Mg", "2a", 0, 0, 0], ["P", "4e", 0.2536, 0.206, 0.7536], ["P", "4e", 0.3975, 0.6086, 0.0994]], "relaxed_in": "r²SCAN", "starting_structure": "a measured one from the Crystallography Open Database"}, "ground_state": {"method": "r²SCAN", "program": "dft", "energy_above_hull_meV_per_atom": 0, "magnetic_order": "none"}, "notes_on_the_results": {"notes": ["In the vibration at 396 cm⁻¹, with the largest move of an atom taken as 0.1 Å, the first-order changes of length include +0.06 to +0.13 Å for P–P (2.18 to 2.26 Å long, and changing most at 2.18) and −0.10 to −0.04 Å for Mg–P (2.62 to 2.88 Å long, and changing most at 2.88).", "For the three strongest lines, the sites with at least 15% of the kinetic energy are: P1 (51%) and P2 (49%) in the Ag line at 396 cm⁻¹; P2 (56%) and P1 (44%) in the Ag line at 475 cm⁻¹; P1 (73%) and P2 (27%) in the Ag line at 220 cm⁻¹. An element's sites are numbered in the structure's order.", "With a least direct gap of only 0.91 eV in r²SCAN, the Raman strengths are rough, and in our test a gap of 1.2 eV gave ZnO the wrong strongest line. They grow fast as a gap narrows, so any error in the gap shows in them, and a laser of 2.33 eV that is near the real gap, or above it, gives other strengths, by resonance.", "A separate calculation of its harmonic spectrum, by frozen waves, found no imaginary mode at its own wavevectors.", "The remaining notes are on the crystal's structure and ground state.", "At its size, the gap in r²SCAN is typically 20 to 40% too narrow, by our tests, and can be under half the real one."]}, "run_times": {"this_property": ["r²SCAN DFPT Γ-point phonons, permittivity and Born charges with their ground state (10 atoms, 120 k-points, further k-points of its own for the field's response): 48 s on 16 vCPUs (AMD EPYC).", "r²SCAN DFPT Raman tensors and χ⁽²⁾ with their ground state (10 atoms, 75 k-points, 486-point k-mesh for the density and further k-points of its own for the field's response): 3.4 min on 16 vCPUs (AMD EPYC).", "Together these used 67 vCPU-minutes."]}}